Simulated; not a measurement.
{"formula": "La2PtGa3", "space_group": "Pmm2", "property": "plasma frequency and Fermi velocity", "method": {"name": "r²SCAN", "program": "The DFT code and BoltzTraP2 26.3.1", "known_error": "In our tests on 28 metals, its plasma frequencies missed the measured ones by 13% in the median and were mostly too high, most of all in the magnets Fe and FeSn, at 1.7 and 2.6 times the measured."}, "notes": ["BoltzTraP2 interpolated the bands from 630 irreducible k-points. The sums over the Fermi surface are at 300 K, without spin–orbit coupling. The plasma frequency is Drude's, unscreened. All electrons are taken to have one mean free path λ, which isn't calculated. Correlations that make electrons heavier are left out."], "values": {"plasma_frequency_eV": 2.97, "rms_fermi_velocity_1e5_m_per_s": 3.08, "resistivity_times_mean_free_path_1e-16_ohm_m2": 18.8, "lowest_plasma_frequency_eV": 2.48, "highest_plasma_frequency_eV": 3.32, "resistivity_times_mean_free_path_along_best_axis_1e-16_ohm_m2": 15.1, "resistivity_times_mean_free_path_along_worst_axis_1e-16_ohm_m2": 26.5}, "structure": {"cell": {"a": 4.259, "b": 4.305, "c": 7.698}, "sites": [["La", "1a", 0, 0, 0], ["La", "1b", 0, 0.5, 0.4833], ["Pt", "1c", 0.5, 0, 0.3289], ["Ga", "1c", 0.5, 0, 0.6607], ["Ga", "1d", 0.5, 0.5, 0.1529], ["Ga", "1d", 0.5, 0.5, 0.8266]], "relaxed_in": "r²SCAN", "starting_structure": "a calculated one from the Alexandria database"}, "ground_state": {"method": "r²SCAN", "program": "dft", "energy_above_hull_meV_per_atom": 43, "magnetic_order": "none"}, "notes_on_the_results": {"notes": ["The plasma frequency is 3.32 eV along a, 3.06 along b and 2.48 along c, with a root mean square of 2.97. On their own k-mesh, these sums have 0.84 states per eV and atom at the Fermi level.", "The resistivity times λ is 15.1 × 10⁻¹⁶ Ω m² along a, 18.1 along b and 26.5 along c, with a harmonic mean of 18.8."]}, "run_times": {"this_property": ["r²SCAN single point with band energies (6 atoms, 300 k-points, bands at 105 k-points): 25 s on 4 vCPUs (AMD EPYC).", "r²SCAN single point with band energies, 4 runs (6 atoms, 300 k-points): from 11 s (bands at 252 k-points) to 18 s (bands at 630 k-points) on 16 vCPUs (AMD EPYC), summing to 60 s.", "BoltzTraP2, band interpolation and Boltzmann transport, 3 runs (6 atoms, 6 bands): from 3 s (105 irreducible k-points) to 5 s (630 irreducible k-points) on 4 vCPUs (AMD EPYC), summing to 12 s.", "Together these used 18 vCPU-minutes."]}}